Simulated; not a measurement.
{"formula": "Zn3V2O8", "space_group": "Cmce", "property": "large polarons", "method": {"name": "r²SCAN, by Fröhlich's model and Feynman's solution of it, from the band masses, the Born charges and the vibrations at Γ", "program": "dft", "known_error": "In our tests on six simple semiconductors and halides, the electrons' coupling lay within 20% of the value that follows from measurements in five (listed by Devreese, arXiv:cond-mat/0004497) and was half of it in CuCl (whose measured phonon we took from memory), and holes, edges of d or f bands and compounds of Pb, Bi or Po weren't tested."}, "notes": ["Masses are in electron masses, at the polar phonons' energy from each band edge, and α is the Fröhlich coupling. The model leaves out short-range forces, which can trap a carrier whatever its α.", "Here k is in the reciprocal vectors of the cell that is given.", "The remaining notes are on the crystal's structure and ground state.", "In our tests on thirteen oxides of pentavalent V, the gap in r²SCAN was from 13% narrower than the measured one to 30% wider, and more often wider."], "values": {"electron_frohlich_coupling": 4.55, "electron_polaron_binding_meV": 304, "electron_polaron_mass_m_e": null, "hole_frohlich_coupling": 2.89, "hole_polaron_binding_meV": 187, "hole_polaron_mass_m_e": 3.7, "mean_longitudinal_polar_phonon_meV": 62}, "structure": {"cell": {"a": 6.052, "b": 11.54, "c": 8.243}, "sites": [["Zn", "4a", 0, 0, 0], ["Zn", "8e", 0.25, 0.1361, 0.25], ["V", "8f", 0, 0.1223, 0.6202], ["O", "8f", 0, 0.0005, 0.7547], ["O", "8f", 0, 0.2501, 0.2277], ["O", "16g", 0.2284, 0.1183, 0.5011]], "relaxed_in": "r²SCAN", "starting_structure": "a calculated one from the Materials Project"}, "ground_state": {"method": "r²SCAN", "program": "dft", "energy_above_hull_meV_per_atom": 0, "magnetic_order": "none"}, "notes_on_the_results": {"notes": ["ε∞ is 4.59 and ε₀ is 13.1, and 1/ε∞ − 1/ε₀, as a mean over directions, is 0.142. The longitudinal polar modes that screen most lie between 32 and 115 meV. One mean stands for them only roughly.", "Electrons, at a point near k = (0.25, 0.47, 0): the conductivity mass is 4.0, and α uses ⟨√m⟩² = 4.4. Summed over the polar modes, α is 4.55, and with a mean phonon of 62 meV the length √(ħ/2mω) is 3.7 Å. The polaron is bound by 304 meV, and its mass is 20. With the band's anisotropy, the coupling adds to the polaron's mass, to first order, as α = 5.93 would in a round band. By direction and band, the masses run from about 2.1 to 36 or more, so one mass stands for them only roughly. The polaron's mass counts as no value, since at so strong a coupling it rises steeply with any error in α, and the carrier may trap itself.", "Holes, at the zone-boundary point k = (0, 1, 0): the conductivity mass is 1.9, and α uses ⟨√m⟩² = 1.8. Summed over the polar modes, α is 2.89, and with a mean phonon of 62 meV the length √(ħ/2mω) is 5.9 Å. The polaron is bound by 187 meV, and its mass is 3.7. By direction and band, the masses run from about 1.2 to 3.7 or more, so one mass stands for them only roughly. So heavy a carrier, with so short a length, may really be a small polaron, which this model doesn't describe.", "Each band within 0.12 eV of an edge is calculated out to 0.4 Å⁻¹ from it, and interpolated smoothly between the calculated directions. The conductivity mass is from the carriers' mean squared speed in those bands, by Boltzmann's weights. Their kT is set to two fifths of the phonons' energy, so that a parabolic band's current would be carried at that energy.", "For the coupling and the range of masses, a band is taken as a parabola in each direction, which understates α and the polaron's mass where it flattens further out. Where it doesn't reach the phonons' energy, the parabola is fitted where it comes nearest to that, and is rough. In the coupling, a split-off band counts by its Boltzmann factor at 300 K, or is left out if it's over 0.04 eV away and flat in some direction. A polaron's mass is the conductivity mass times the factor that Feynman's whole solution gives for the ellipsoid that best fits its band."]}, "run_times": {"this_property": ["r²SCAN DFPT Γ-point phonons, permittivity and Born charges with their ground state (26 atoms, 45 k-points): 19 min on 16 vCPUs (Intel Xeon).", "r²SCAN single point with band energies, 2 runs (26 atoms, 45 k-points): 17 s (bands at 56 k-points) and 39 s (bands at 197 k-points) on 16 vCPUs.", "r²SCAN single point with band energies, 2 runs (26 atoms, 45 k-points): 18 s (bands at 1 k-point) and 24 s (bands at 8 k-points) on 4 vCPUs (Intel Xeon).", "Together these used 5.3 vCPU-hours."]}}